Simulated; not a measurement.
{"formula": "TiFeP", "space_group": "Pnma", "property": "electron–phonon coupling and superconductivity", "method": {"name": "An attempt at harmonic phonons and their coupling to the electrons by linear response in r²SCAN, without spin–orbit coupling, and then at the isotropic Eliashberg equations, with an assumed μ* of 0.13, the conventional value (arXiv:cond-mat/9604124), which we take at the phonons' root mean square energy", "program": "dft", "known_error": "In our tests on 39 superconductors it gave 0.3 to 5.5 times the measured transition temperature, and typically 1.3 times, on 20 its λ was typically 1.5 times the value inferred from experiment, and a few metals that hardly superconduct, or don't, got transitions of up to 12 K."}, "notes": ["The DFT code relaxed the crystal again in r²SCAN, where its volume is 4.1% smaller, its cell's proportions change by 12% and its atoms move by up to 0.14 Å. Linear response gave its harmonic phonons and their coupling to the electrons, on a mesh that stands for a supercell 12 Å wide. The electrons' smearing of 0.4 eV, with which the phonons were calculated, can hide a weak charge-density wave. For the sums over the Fermi surface, the phonons and their coupling were interpolated onto a much denser mesh.", "With an eighth of the points on the mesh for the Fermi surface, λ comes out within 1%, and the transition within 0.1 K. The full mesh's density of states is within 3% of the converged one. The phonons' own mesh wasn't refined. At q = (0, 0, 0.5), q = (0, 0.5, 0.5), q = (0.5, 0, 0) and q = (0.5, 0.5, 0) in the reciprocal axes of the cell that is given, where a distortion would double the primitive cell, the phonons are merely interpolated, so an instability there could be missed.", "Spin fluctuations are left out, and if they are strong here they would lower the transition, or remove it.", "The remaining notes are on the crystal's structure and ground state.", "r²SCAN puts the magnetic metals Cr, Fe and Co too low in energy beside many of their compounds, so one that has been made can seem unstable, most of all where that element is among its competing phases.", "r²SCAN can give a metal moments that are too large, or that the real one lacks, and can choose the wrong order."], "caution": "Some of these results are doubtful; see the notes after them.", "values": {"electron_phonon_coupling_lambda": null, "superconducting_temperature_K": null}, "structure": {"cell": {"a": 6.115, "b": 3.433, "c": 7.19}, "sites": [["Ti", "4c", 0.0344, 0.25, 0.1691], ["Fe", "4c", 0.1356, 0.25, 0.5634], ["P", "4c", 0.2604, 0.25, 0.8688]], "relaxed_in": "r²SCAN", "starting_structure": "a calculated one from the Materials Project"}, "ground_state": {"method": "r²SCAN", "program": "dft", "energy_above_hull_meV_per_atom": 16, "magnetic_order": "antiferromagnetic"}, "notes_on_the_results": {"notes": ["No value is given. The ground state has moments, which a run in PBEsol didn't keep, and this calculation is of the crystal without them.", "The run's numbers follow all the same. They may be far off.", "Coupling: λ = 0.57, with 0.82 states per eV per atom at r²SCAN's Fermi level. The density of states is averaged over much less than 0.1 eV, and a mean over that range differs from it. The phonons that couple have a logarithmic mean of 26.8 meV and a root mean square of 30.5 meV, so λ⟨ω²⟩ = 527 meV². That product goes inversely as the mass of the atoms that move, so it weighs light atoms most, and compares the strength of scattering only between crystals of like masses. The highest phonon is 57.9 meV.", "Phonons under 26.8 meV give half of λ. By wavevector, the 46% of the zone that couples most strongly gives half. The three lowest of the 36 branches give 21%. By the atoms that move, Ti gives 0.23, Fe gives 0.20 and P gives 0.14.", "Transition: the isotropic Eliashberg equations give 3.7 K with an assumed repulsion of μ* = 0.13 at the phonons' root mean square energy, 5.6 K with 0.10 and 2.2 K with 0.16. McMillan's formula gives 4.0 K, and Allen and Dynes's 4.1 K.", "The anisotropic equations, which let the gap vary over the Fermi surface as it can in a clean crystal, and follow the density of states away from the Fermi level, give 4.1 K. At a quarter of that temperature, the middle 90% of the states at the Fermi level have gaps of 0.53 to 0.69 meV, a spread of 27% of their mean.", "The coupling makes the electrons 1 + λ = 1.57 times as heavy, and with that their heat capacity over the temperature is γ = 9.04 mJ/(mol K²) per formula unit. The bands alone give a plasma energy of E = 2.6 eV and a Fermi speed of v = 0.20 × 10⁶ m/s, in the mean over directions. Without defects, the London penetration depth is then ħc√(1 + λ)/E = 94 nm. Mitrović's fit gives a superconducting gap of Δ = 0.559 meV for the isotropic transition, and so a coherence length of ħv/(πΔ(1 + λ)) = 47.1 nm.", "The remaining notes are on the crystal's structure and ground state.", "The crystal lies 16 meV per atom above another structure of this formula, one from the Materials Project in space group P-62m."]}, "run_times": {"this_property": ["r²SCAN single point, 2 runs (12 atoms): 6 s (60 k-points) and 24 s (600 k-points) on 4 vCPUs (AMD EPYC).", "r²SCAN relaxation, 2 runs (12 atoms): 8 s (240 k-points, 2 steps) and 12 s (270 k-points, 8 steps) on 16 vCPUs (AMD EPYC).", "r²SCAN DFPT electron–phonon coupling with its ground state, Boltzmann resistivity and Eliashberg equations (12 atoms, 216 k-points, 8-point q-mesh, 4,096-point fine k- and q-mesh): 49 min on 60 vCPUs (Intel Xeon).", "Together these used 49 vCPU-hours."]}}